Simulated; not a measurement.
{"material": "amorphous Al₇₄Si₁₈Y₈ oxide", "nominal_atomic_percent": {"Al": 28.57, "O": 61.39, "Si": 6.95, "Y": 3.09}, "how_its_cells_were_made": "The learned potential PET-MAD-S 1.6 cooled 6 melts of about 101 atoms (starting temperature 3100 to 3700 K) at 69 to 81 K/ps, with its pressure corrected to DFT's, to 45% of their starting temperature, and then to 300 K in a few ps. VASP, in r²SCAN+rVV10 without spin, then relaxed each glass's atoms and volume at 0 K. Springs kept the hot anions from pairing. So fast a quench leaves more disorder than a real glass has, and the composition may really crystallise or unmix.", "cell": "Number 6 of 6. One cell's values scatter about the glass's.", "atoms_in_the_cell": {"Al": 28, "O": 62, "Si": 7, "Y": 4}, "structure": {"method": "A learned potential's quench, last relaxed in r²SCAN+rVV10 by our DFT code.", "cubic_cell_side_angstrom": 10.591, "positions_angstrom": {"Al": [[2.88, 10.24, 6.05], [4.97, 0.81, 1.0], [7.16, 3.12, 5.18], [5.11, 4.44, 9.09], [5.48, 5.52, 1.44], [9.95, 2.26, 3.4], [2.47, 2.64, 2.51], [0.62, 3.83, 0.98], [5.83, 8.94, 6.31], [10.5, 4.03, 6.18], [8.33, 7.67, 5.4], [7.41, 10.05, 9.02], [5.82, 7.44, 9.55], [8.76, 7.76, 8.5], [4.66, 1.31, 4.0], [5.82, 9.21, 2.86], [1.79, 2.17, 5.12], [4.17, 7.98, 1.12], [6.62, 5.94, 6.83], [10.07, 10.28, 9.81], [0.21, 6.4, 4.0], [8.38, 5.37, 3.48], [1.94, 1.07, 8.17], [4.5, 10.08, 9.02], [7.83, 0.11, 4.41], [2.18, 6.01, 1.78], [7.91, 0.18, 1.6], [0.19, 5.57, 9.54]], "O": [[4.92, 9.69, 1.42], [1.3, 0.13, 9.61], [0.38, 8.98, 3.03], [2.05, 2.7, 8.65], [10.45, 9.02, 0.5], [7.43, 5.46, 1.86], [4.27, 9.25, 5.64], [8.43, 10.54, 10.54], [1.15, 1.82, 3.42], [8.17, 7.02, 7.05], [10.06, 5.19, 4.99], [1.88, 4.26, 2.16], [6.01, 5.95, 8.59], [5.65, 4.24, 0.18], [1.71, 2.29, 0.76], [5.94, 0.62, 9.75], [7.77, 1.5, 5.46], [10.01, 1.38, 9.02], [0.95, 5.19, 8.02], [7.41, 8.28, 9.54], [1.72, 3.66, 6.3], [3.3, 10.57, 7.8], [3.83, 6.16, 1.17], [8.06, 3.62, 3.71], [4.29, 5.21, 5.33], [1.04, 5.6, 0.43], [4.36, 8.46, 9.8], [5.92, 9.52, 7.96], [9.81, 3.18, 1.87], [9.73, 10.28, 5.0], [7.56, 6.57, 4.38], [10.1, 7.77, 5.04], [10.17, 3.91, 10.0], [3.64, 0.71, 10.34], [5.56, 2.89, 8.37], [3.1, 3.24, 4.1], [6.59, 1.36, 1.48], [3.56, 4.78, 8.33], [1.89, 6.53, 3.56], [7.86, 2.79, 9.72], [1.28, 0.91, 6.56], [7.08, 4.38, 6.34], [2.25, 7.96, 1.35], [5.61, 7.23, 6.25], [9.5, 3.34, 7.52], [9.47, 6.68, 9.63], [9.32, 9.45, 8.34], [6.0, 7.13, 0.7], [10.3, 2.55, 5.18], [7.54, 9.18, 2.32], [7.59, 0.96, 8.0], [5.98, 0.09, 3.87], [4.77, 7.84, 3.04], [1.69, 9.12, 5.36], [5.16, 4.52, 2.87], [4.01, 1.63, 2.31], [1.85, 10.46, 1.55], [7.41, 9.21, 5.44], [3.27, 1.02, 5.04], [9.7, 6.31, 2.63], [8.76, 0.91, 2.97], [5.47, 2.76, 4.67]], "Si": [[9.4, 2.87, 9.06], [2.2, 4.1, 7.85], [4.49, 4.08, 4.26], [6.66, 1.91, 8.91], [1.08, 9.04, 1.58], [0.25, 9.18, 4.63], [2.11, 0.81, 0.29]], "Y": [[3.74, 7.21, 4.83], [9.52, 1.04, 6.73], [8.35, 7.36, 1.12], [7.5, 3.34, 1.45]]}}, "density": {"method": "The volume that VASP's r²SCAN+rVV10 gave after the learned potential's quench.", "known_error": "It was 4% from the measured density (root mean square) in 45 oxide glasses and dense films.", "g_per_cm3": 3.21}, "thermal_conductivity": {"method": "Calculated by the harmonic theory of Allen and Feldman, in r²SCAN+rVV10 without spin, by our plane-wave PAW DFT code. That relaxed the cell's atoms again at its volume, to 0.003 eV/Å, and found its force constants by perturbation theory, at 500 eV and Γ. They were interpolated to 4×4×4 wavevectors, with the long-ranged forces of the Born charges. A mode's diffusivity sums its couplings to the others by the heat flux, and we gave that sum's delta function a Gaussian's standard deviation of 1.5 meV, which is four spacings of the lower half of the modes. The modes have Bose–Einstein statistics, and the structure is frozen at every temperature. Anharmonicity, the long free paths of sound waves, any electrons' heat and a film's interfaces are left out.", "known_error": "It usually reads low, and it failed its check on films. For about 55 bulk oxide glasses at room temperature, it gave a median 0.8 of the measured value, and 0.65 to 1.1 for eight in ten. About a quarter of those were measured as diffusivities, which we multiplied by our own heat capacities. For 19 oxide and nitride films the median was 0.8 too, but that range was 0.5 to 1.6, and it predicted the changes between one laboratory's films no better than assuming none. In–Zn and In–Ga–Zn oxides read 0.45 to 0.75, and no oxide of Hf or Zr could be checked. Other temperatures are nearly unchecked, and the cold values can be much lower still, as Si₃N₄'s was at 100 K.", "at_300_k_w_per_m_k": 1.21, "along_x_y_and_z_at_300_k_w_per_m_k": [1.21, 1.22, 1.19], "by_temperature_w_per_m_k": {"100 K": 0.491, "150 K": 0.756, "200 K": 0.955, "250 K": 1.1, "300 K": 1.21, "400 K": 1.35, "500 K": 1.42, "600 K": 1.47}}, "dielectric_response": {"method": "Perturbation theory in r²SCAN+rVV10 by our DFT code, on a shifted 2×2×2 mesh, with the ions' part from the harmonic modes at Γ. One soft mode can dominate that part in a cell.", "known_error": "These weren't themselves checked against measurements. In 356 oxide cells both constants were a median 2% above those of a method in VASP, whose static constant erred by about 25% against measured oxides. That one was 1.6 to 1.8 times too high for five of nine films with much La or Zr, and only 0.4 to 0.6 of the four highest measured constants, those of Nb₂O₅, SrTa₂O₆, LaLuO₃ and a bismuth borate.", "electronic_dielectric_constant": 2.78, "static_dielectric_constant": 9.09, "mean_born_charges_e": {"Al": 2.76, "O": -1.84, "Si": 3.16, "Y": 3.59}}, "run_times": ["r²SCAN+rVV10 relaxation, perturbation theory with a field and Allen–Feldman sums in our DFT code (101 atoms): 350 s on 16 vCPUs (AMD EPYC)."]}